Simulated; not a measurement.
{"formula": "K2Na3SiP3", "space_group": "Pnma", "property": "surface energy and band edges", "of": {"face": "(0 0 1)", "termination": "Na, with P at 0.24 Å beneath it as cut"}, "method": {"name": "r²SCAN+rVV10 on a slab, with HSE06 for the band edges that are marked so", "program": "dft", "known_error": "In our tests on ten faces, ionisation energies were on average 0.4 eV off in HSE06 and 0.8 in r²SCAN, and up to 1.1 and 1.7 too low (MgO), and seven faces' affinities 0.3 and 0.4 eV off on average, and up to 0.9 and 1.2; the surface energy is untested."}, "notes": ["The band edges are the crystal's own, and leave out the face's states in the gap.", "The cut breaks 8.8 K–P (3.23 to 3.36 Å) and 5.9 Na–P (2.93 to 3.01 Å) bonds per nm², for the two new faces together.", "The slab is bare and stoichiometric. A learned potential (PET-OMat) chose its cut and starting positions, from which r²SCAN+rVV10 relaxed it, with its middle held. A reconstruction may have been missed."], "caution": "The crystal's structure or ground state is in some doubt; see the notes after the results.", "structure": {"cell": {"a": 14.48, "b": 4.707, "c": 13.172}, "sites": [["K", "4c", 0.0104, 0.25, 0.1401], ["K", "4c", 0.3038, 0.25, 0.5582], ["Na", "4c", 0.059, 0.25, 0.4291], ["Na", "4c", 0.0868, 0.25, 0.6795], ["Na", "4c", 0.2568, 0.25, 0.2664], ["Si", "4c", 0.2967, 0.25, 0.9143], ["P", "4c", 0.1477, 0.25, 0.8918], ["P", "4c", 0.3573, 0.25, 0.0664], ["P", "4c", 0.3889, 0.25, 0.7847]], "relaxed_in": "r²SCAN+rVV10", "starting_structure": "a measured one from the Crystallography Open Database", "slab": {"atoms": 72, "thickness_A": 26.3, "surface_cell": {"a": 4.71, "b": 14.48, "gamma": 90.0}}}, "values": {"surface_energy_J_per_m2": 0.48, "ionisation_energy_eV": 3.32, "electron_affinity_eV": 2.25, "ionisation_energy_hse06_eV": 3.55, "electron_affinity_hse06_eV": 2.03, "gap_at_face_eV": 0.88, "filled_surface_states_above_valence_top_eV": 0.19, "tensile_surface_stress_averaged_over_directions_N_per_m": 0.1, "outer_atoms_move_out_from_slab_middle_A": {"Na": 0.04}}, "ground_state": {"method": "r²SCAN+rVV10", "program": "dft", "energy_above_hull_meV_per_atom": 0, "magnetic_order": "none"}, "notes_on_the_results": {"notes": ["The remaining notes are on the crystal's structure and ground state.", "At its size, the gap in r²SCAN+rVV10 is typically 20 to 40% too narrow, by our tests, and can be under half the real one."]}, "run_times": {"this_property": ["The learned potential PET-OMat, first guess at the structure, which DFT may not use (36 atoms): 12 s on 4 vCPUs (AMD EPYC).", "The learned potential PET-OMat, screening and relaxations of candidate slabs, 4 runs: from 2.8 min (at most 128 atoms, 1 face) to 8.1 min (at most 128 atoms, 12 faces) on 16 vCPUs (AMD EPYC), summing to 21 min.", "r²SCAN+rVV10 relaxation in a fixed cell, 7 runs (cell with vacuum): from 26 s (36 atoms, 8 k-points, 5 steps) to 2.2 min (108 atoms, 10 k-points, 5 steps) on 16 vCPUs (Intel Xeon), summing to 8.7 min.", "r²SCAN+rVV10 single point, 12 runs: from 15 s (36 atoms, 10 k-points, cell with vacuum) to 96 s (108 atoms, 12 k-points, cell with vacuum) on 16 vCPUs (Intel Xeon), summing to 7.7 min.", "r²SCAN+rVV10 single point (36 atoms, 3 k-points, cell with vacuum): 22 s on 4 vCPUs (Intel Xeon).", "r²SCAN+rVV10 single point with band energies, 5 runs: from 10 s (36 atoms, 12 k-points, bands at 1 k-point) to 3.6 min (108 atoms, 12 k-points, bands at 13 k-points, cell with vacuum) on 16 vCPUs, summing to 8.2 min.", "HSE06 single point with band energies (36 atoms, 6 k-points, bands at 2 k-points): 35 s on 32 vCPUs (Intel Xeon).", "HSE06 single point, 3 runs (cell with vacuum): from 26 s (36 atoms, 3 k-points) to 5.6 min (72 atoms, 4 k-points) on 16 vCPUs (Intel Xeon), summing to 11 min.", "Together these used 15 vCPU-hours.", "These runs were for 4 cuts of its faces together."]}}